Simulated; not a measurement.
{"film": "amorphous Ga–Zn oxide (Ga:Zn = 2:1)", "defect": "one added Cl", "series": "Added Cl atoms in amorphous Ga–Zn oxide (Ga:Zn = 2:1), from site to site", "method": "Plane-wave PAW DFT in our DFT code, at the one k-point (¼, ¼, ¼) and at the film's own fixed lattice. r²SCAN found the structures, with the middle of a smooth cutoff at 330 eV in the searches and then at 540 eV. HSE06, DD-PBE0 and HISS are single points at those structures, at 510 eV. DD-PBE0 has 1/ε∞ = 0.313 of exact exchange, by the film's calculated ε∞, and HISS is a double range-separated hybrid. An even number of electrons was relaxed without spin, and then tested for a lower magnetic state in r²SCAN, but not in the hybrids. \"HSE06, relaxed\" is no single point, but has each structure converged again in HSE06. At each charge DFT relaxed starting structures about the site. Where a first round of those gave a form of the wanted sort, with an even number of electrons, a learned potential proposed more. The lowest form of that sort was taken, which needn't be the lowest in the cell. Where hops were searched, it then settled, step by step, into any lower minimum that it reaches with its charge kept, either over less than 0.2 eV or, if that minimum is no hop away, by a way no higher than its lowest hop. The film wasn't annealed about it. Only the ion Cl⁻ was searched, between the film's atoms or in the place of an O that it pushes out. The first starts lay within about 3.5 Å of the chosen O, and were followed wherever they relaxed to. A formation energy has the Fermi level at the same method's conduction edge, counts Cl from ½Cl₂ at rest, and has Kumagai and Oba's correction for a charge's images. The edges are from a 2×2×2 mesh through Γ. Electrons that spread over more than a quarter of the atoms are the band's, and give no value. Atoms' charges and spins, lengths and harmonic wavenumbers are r²SCAN's, the last with all but the defect's own atoms held. A free energy adds the ideal gases, those atoms' modes and an O₂'s spin states, less the chosen O's three modes for each O of the film that those atoms include or replace, and no other change in the film's vibrations or edges. To see whether the glass itself had relaxed, each of r²SCAN's forms was undone and relaxed, which can miss a gain. A form one hop away wasn't, and may include one. It's the end of a hop that was recorded, and others may end lower. In, Ga and Zn count as bonded to O, F or N within 2.65, 2.35 and 2.5 Å, and to Cl within 0.35 more. Two anions are bonded within 2.1 Å, or 2.3 with Cl. A metal's count of O leaves out an added O₂. Its bond to O is broken or made if it passes that length by 0.15 Å on both sides. Coordinates are in Å from the middle of the defect's anions, or from the O that has most of a lone hole, as are a form's distances to the chosen site and to other forms. The film's change leaves out any atom that is added or taken out, with its bonds.", "film's_making": "The film is modelled by 8 cubic, periodic and stoichiometric cells of 168 atoms, with no surface and no hydrogen of their own. A learned potential cooled each from a melt, at 10 K/ps from 1,900 to 700 K, at no pressure. r²SCAN relaxed the cells to zero pressure, though a cube keeps a shear stress of about 1 GPa, and aged them: it put a vacancy (neutral, and +2) or a proton at each O, or a hydride beside each metal atom, relaxed, undid that and relaxed again, and kept any form that was over 0.04 eV lower with no O–O or metal–metal bond. A wider search can still find lower ones. A sputtered or ALD film isn't made so, and its structure may differ.", "known_errors": "At 30 sites of ten such defects in three compositions, r²SCAN's search was repeated with up to twice the starts and other random shakes. Of their 55 forms, 51 kept their energy within 0.05 eV. The other four differed by 0.3 to 0.5 eV (20 to 35% of r²SCAN's mean gap), two each way, so a search can miss a lower form. In cells four times as large, relaxed again in r²SCAN at the lower cutoff and with no new search, 55 formation energies moved by 0.13 eV, and 39 levels by 0.12 (root mean squares; both about 9% of that gap). Those of charged added O, of two holes and of two trapped electrons moved by up to 0.5. At the same structures, 16 r²SCAN levels differed in VASP by 0.04 eV, and 47 formation energies by 0.08 (root mean squares; 3 and 6% of that gap).", "lab_check": "No energy or level of this defect in an amorphous film was compared with a measurement, so those and their trends with composition are unchecked. In crystals, the enthalpies of making ZnCl₂, GaCl₃ and InCl₃ from their metals' oxides and Cl₂, with O₂ given off, were compared with measured ones, at 298 K and with r²SCAN's harmonic modes. HSE06's were 0.06 eV off for each Cl (a root mean square; 25% of these small enthalpies), within our bar of 0.2 eV, r²SCAN's 28%, DD-PBE0's 24% and HISS's 9%. HSE06's changes between metals were off by 12% of the measured changes, within our bar of 50%. None has dispersion, which would lower these open crystals, so errors may cancel there. HSE06's gap of amorphous InGaZnO₄ is 21% under measured ones, and DD-PBE0's and HISS's are 8 to 9% over.", "cell": {"atoms": "Ga48 Zn24 O96", "side_Å": 12.77, "film's_density_g/cm³": 5.08}, "site": "cell 2, site 156, an O that was chosen at random, apart from its cell's others", "cell's_gap_eV": {"r²SCAN": 1.55, "HSE06": 2.74, "DD-PBE0": 4.08, "HISS": 3.7, "HSE06, relaxed": 2.79}, "calculated_static_permittivity_in_the_correction": 10.4, "charges": [{"charge": "−1", "starting_structures": "54", "it_is": "a chloride ion", "its_anions": [{"atom": "Cl", "its_metals_(and_how_many_O_each_has)": "Ga at 2.26 Å (3 O), Zn at 2.55 Å (3 O)", "Bader_charge_e": -0.66}], "from_the_chosen_site_Å": 3.12, "film's_change": {"furthest_move": "O by 1.57 Å", "move_over_0.5_Å": "4 O and 3 Ga", "bonds_broken": "3 Ga–O", "bonds_made": "4 Ga–O and 1 Zn–O"}, "atoms_within_3.5_Å_xyz": "Cl 0.00 0.00 0.00; Ga -0.58 2.15 0.34; Zn -2.43 -0.77 0.02; Ga 1.41 -1.29 -1.96; O 2.54 -1.09 -0.47; Ga -0.41 -1.08 2.57; O -2.06 -0.57 1.85; O 0.68 2.72 -0.89; O 0.44 -0.07 -3.03; O 1.47 -0.51 2.69; O 0.54 -2.57 1.69; Ga 2.29 -1.70 1.30; O -2.66 -0.04 -1.74; O -0.18 2.51 2.10; O -2.05 -2.62 -0.33; O -2.33 2.43 0.08; Zn -1.32 0.73 -3.07; O 0.67 -2.98 -1.69", "its_own_atoms'_wavenumbers_cm⁻¹": [290, 231, 162], "formation_energy_eV": {"r²SCAN": -0.48, "HSE06": -0.33, "DD-PBE0": -0.93, "HISS": -0.76, "HSE06, relaxed": -0.36}, "of_which_the_images'_correction_in_r²SCAN_eV": 0.08, "to_add_for_a_free_energy_eV": {"against": "1 bar of Cl₂"}}], "notes": ["At charge −1, the film doesn't go back once the defect is undone, but in r²SCAN stays 0.15 eV over where it began."], "note_on_the_runs": "A run of rough relaxations has up to four, with the time of all and the steps of the longest.", "run_times": ["rough r²SCAN relaxations of a search, in our DFT code, 18 runs (168 to 169 atoms): 57 to 714 s each on 4 vCPUs (AMD EPYC, Intel Xeon).", "relaxations with a learned potential, and not DFT (169 atoms): 8 s on one shared H100.", "r²SCAN relaxation and single point, in our DFT code, 3 runs (168 to 169 atoms): 152 to 311 s each on 8 vCPUs (AMD EPYC).", "single points in HSE06, DD-PBE0, HISS, with the search for lower states, in our DFT code (169 atoms): 57 s on one H100.", "HSE06 relaxation and single point, in our DFT code (169 atoms): 29 s on one H100.", "r²SCAN force constants by finite differences, in our DFT code, 2 runs (168 to 169 atoms): 506 to 546 s each on 8 vCPUs (Intel Xeon).", "the molecule Cl₂ in each method, with its modes, in our DFT code (2 atoms): 270 s on 8 vCPUs (Intel Xeon).", "single points in HSE06, DD-PBE0, HISS, with the search for lower states, in our DFT code (168 atoms): 1,977 s on 16 vCPUs (Intel Xeon).", "HSE06 relaxation and single point, in our DFT code (168 atoms): 327 s on 16 vCPUs (AMD EPYC).", "single points in r²SCAN, HSE06, DD-PBE0, HISS, with the search for lower states, in our DFT code (168 atoms): 2,506 s on 32 vCPUs (AMD EPYC).", "single points in HSE06, with the search for lower states, in our DFT code (168 atoms): 42 s on one H100."]}